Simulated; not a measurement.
{"formula": "C18H9Cl3N6O3", "space_group": "P-1", "property": "orbital make-up of the electronic states", "method": {"name": "r²SCAN+rVV10, with Löwdin's projections of the states", "program": "our DFT code", "known_error": "In our tests on 61 crystals, our DFT code and VASP agreed within 0.05 eV on a centre and 1 point on a share nine times in ten, but another choice of orbitals often changes a share by 10 to 60% of itself, and typically moves a centre by 0.1 eV, or by 0.3 for an early metal's d and 0.7 for a metal's p."}, "notes": ["Our DFT code projects the states on free atoms' orbitals, made orthogonal by Löwdin's method, and our own script averages over energy, so counts and shares are approximate.", "A shell's centre is the mean energy of the middle 80% of its filled states, over all its element's atoms, and its marks are the means around their 10% and 90% points. Its count includes its share of the bonds, so a formally empty shell has one too.", "What a shell has below the lowest energy that is counted, as in the 2s bands of N, O and F, is left out, so its count can be short.", "Energies are from the valence-band top, and states are counted down to −12 eV. A shell may have gaps between its marks, so its centre is a mean and needn't be a level. Weight in a distant band can pull a mark far out, and the centre too.", "The shares of the highest filled and the lowest empty state are means over any states that are degenerate with them. Those within 0.3 eV can differ, since a flatter band nearby can outweigh that state.", "The rest of the states lies in shells that aren't named, such as most elements' outer s, or in no orbital, as between the atoms.", "The remaining notes are on the crystal's structure and ground state.", "In a crystal of molecules, the gap in r²SCAN+rVV10 was typically 35 to 45% narrower than by G₀W₀ in our tests."], "values": {"filled_shells": {"C 2p": {"electrons_per_atom": 2.5, "centre_eV": -5.33, "lower_mark_eV": -9.9, "upper_mark_eV": -0.5}, "H 1s": {"electrons_per_atom": 0.7, "centre_eV": -5.92, "lower_mark_eV": -9.0, "upper_mark_eV": -3.3}, "O 2p": {"electrons_per_atom": 4.2, "centre_eV": -4.96, "lower_mark_eV": -9.5, "upper_mark_eV": -1.2}, "N 2p": {"electrons_per_atom": 3.5, "centre_eV": -3.89, "lower_mark_eV": -9.8, "upper_mark_eV": -0.7}, "Cl 3p": {"electrons_per_atom": 5.1, "centre_eV": -3.18, "lower_mark_eV": -6.4, "upper_mark_eV": -1.5}}, "shares_within_0.3_eV_of_the_valence_band_top_percent": {"C 2p": 63, "O 2p": 15, "N 2p": 12, "Cl 3p": 5, "H 1s": 1, "the rest": 5}, "shares_within_0.3_eV_of_the_conduction_band_bottom_percent": {"N 2p": 51, "C 2p": 41, "Cl 3p": 2, "O 2p": 1, "the rest": 5}, "shares_of_the_highest_filled_state_percent": {"C 2p": 73, "O 2p": 20, "N 2p": 3, "Cl 3p": 3, "the rest": 2}, "shares_of_the_lowest_empty_state_percent": {"N 2p": 49, "C 2p": 43, "Cl 3p": 2, "O 2p": 1, "the rest": 5}}, "structure": {"cell": {"a": 9.573, "b": 10.386, "c": 10.846, "alpha": 73.29, "beta": 67.72, "gamma": 69.59}, "sites": [["C", "2i", 0.0013, 0.3254, 0.0999], ["C", "2i", 0.0177, 0.511, 0.2162], ["C", "2i", 0.0942, 0.1012, 0.8714], ["C", "2i", 0.1022, 0.1325, 0.9842], ["C", "2i", 0.131, 0.6062, 0.8058], ["C", "2i", 0.1464, 0.4402, 0.1234], ["C", "2i", 0.1938, 0.9692, 0.4968], ["C", "2i", 0.1992, 0.9813, 0.8255], ["C", "2i", 0.2125, 0.0501, 0.0489], ["C", "2i", 0.2311, 0.0027, 0.5948], ["C", "2i", 0.228, 0.6897, 0.3646], ["C", "2i", 0.3138, 0.1279, 0.3371], ["C", "2i", 0.3109, 0.895, 0.8865], ["C", "2i", 0.316, 0.9326, 0.9969], ["C", "2i", 0.3497, 0.157, 0.4372], ["C", "2i", 0.3456, 0.6115, 0.422], ["C", "2i", 0.3982, 0.772, 0.1769], ["C", "2i", 0.4782, 0.3058, 0.7699], ["H", "2i", 0.0019, 0.1628, 0.8269], ["H", "2i", 0.0265, 0.5859, 0.2627], ["H", "2i", 0.1282, 0.893, 0.5248], ["H", "2i", 0.2438, 0.6265, 0.7786], ["H", "2i", 0.2146, 0.0711, 0.1402], ["H", "2i", 0.323, 0.5461, 0.5215], ["H", "2i", 0.347, 0.1807, 0.2328], ["H", "2i", 0.3585, 0.3028, 0.8276], ["H", "2i", 0.3889, 0.7996, 0.8513], ["O", "2i", 0.0195, 0.759, 0.9617], ["O", "2i", 0.1828, 0.9366, 0.7234], ["O", "2i", 0.4351, 0.8498, 0.0518], ["N", "2i", 0.1208, 0.5138, 0.7495], ["N", "2i", 0.1401, 0.3482, 0.0648], ["N", "2i", 0.236, 0.0323, 0.3691], ["N", "2i", 0.2515, 0.7685, 0.2432], ["N", "2i", 0.3107, 0.0946, 0.565], ["N", "2i", 0.4936, 0.6141, 0.3512], ["Cl", "2i", 0.0349, 0.6852, 0.4568], ["Cl", "2i", 0.3259, 0.4757, 0.0774], ["Cl", "2i", 0.4465, 0.284, 0.3974]], "relaxed_in": "r²SCAN+rVV10", "starting_structure": "a measured one from the Crystallography Open Database"}, "ground_state": {"method": "r²SCAN+rVV10", "program": "our DFT code", "energy_above_hull_meV_per_atom": 356, "magnetic_order": "none"}, "notes_on_the_results": {"notes": ["The remaining notes are on the crystal's structure and ground state.", "Its volume ends 5% smaller than in the measured structure from which it began. The calculation leaves out thermal and zero-point expansion."]}, "run_times": {"this_property": ["Our DFT code, r²SCAN+rVV10 single point with density of states (78 atoms, 3×3×3 k-mesh, 252-point k-mesh for the density of states): 14 min on 16 vCPUs (Intel Xeon)."]}}